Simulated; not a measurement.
{"formula": "AgInGeSe4", "space_group": "I-4", "property": "Seebeck coefficient against doping and temperature", "of": {"carriers": "electrons"}, "method": {"name": "Boltzmann equation at a constant relaxation time, on r²SCAN's bands with spin–orbit coupling and without rVV10", "program": "The DFT code and BoltzTraP2 26.3.1", "known_error": "In our only tests with gaps over 1 eV in r²SCAN, on three oxides and TiCoSb, whose gaps reach 2.2 eV, it fell short of all 14 measured coefficients, typically by a third."}, "notes": ["BoltzTraP2 interpolated the bands from 177 k-points that symmetry leaves distinct, and misses further points near the edges by about 1 meV.", "Each mass is that of one parabolic band with as many electrons and the same conductivity or Seebeck coefficient.", "The values without an axis are for grains of all orientations side by side.", "While one sign of carrier conducts, the coefficient depends on how the relaxation time changes with energy, and not on its length. The second set of values has scattering in proportion to the density of states, which in doped crystals missed measurements by more, nearly always falling short, and sometimes had the wrong sign.", "Doping only moves the Fermi level in the static crystal's bands, which is crude at 10²¹ per cm³. Phonon drag and polarons are left out, and whether the crystal can be so doped or so heated isn't calculated.", "The remaining notes are on the crystal's structure and ground state.", "r²SCAN+rVV10 puts Cu's and Ag's filled d levels too high, so such a compound's gap is typically 0.6 to 1.1 eV too narrow, and can close."], "caution": "Some of these results are doubtful; see the notes after them.", "values": {"net_doping_per_cm3": [1e+18, 1e+19, 1e+20, 1e+21], "seebeck_coefficient_microvolt_per_K": {"300 K": [-287, -117, -32, null], "600 K": [-380, -194, -70, null], "900 K": [-446, -256, -118, null]}, "seebeck_coefficient_with_scattering_by_density_of_states_microvolt_per_K": {"300 K": [-233, -75, -5, null], "600 K": [-320, -136, -11, null], "900 K": [-375, -184, -31, null]}, "seebeck_coefficient_by_axis_microvolt_per_K": {"a": {"300 K": [-286, -117, -33, null], "600 K": [-380, -194, -72, null], "900 K": [-448, -258, -123, null]}, "c": {"300 K": [-287, -117, -31, null], "600 K": [-380, -193, -63, null], "900 K": [-441, -249, -99, null]}}, "conductivity_over_relaxation_time_1e18_per_ohm_m_s": {"300 K": [0.14, 1.3, 9.0, null], "600 K": [0.12, 1.2, 8.4, null], "900 K": [0.1, 1.0, 7.1, null]}, "conductivity_over_relaxation_time_by_axis_1e18_per_ohm_m_s": {"a": {"300 K": [0.16, 1.5, 10, null], "600 K": [0.14, 1.4, 9.8, null], "900 K": [0.12, 1.2, 8.5, null]}, "c": {"300 K": [0.091, 0.86, 5.9, null], "600 K": [0.082, 0.78, 5.5, null], "900 K": [0.069, 0.66, 4.5, null]}}, "undoped_seebeck_coefficient_microvolt_per_K": {"900 K": -629}, "undoped_seebeck_coefficient_with_scattering_by_density_of_states_microvolt_per_K": {"900 K": -753}, "undoped_seebeck_coefficient_by_axis_microvolt_per_K": {"a": {"900 K": -658}, "c": {"900 K": -535}}, "undoped_conductivity_over_relaxation_time_1e18_per_ohm_m_s": {"900 K": 0.0013}, "undoped_conductivity_over_relaxation_time_by_axis_1e18_per_ohm_m_s": {"a": {"900 K": 0.0015}, "c": {"900 K": 0.00092}}, "undoped_carriers_of_each_sign_per_cm3": {"900 K": 1.1e+16}, "fermi_level_above_the_conduction_band_bottom_eV": {"300 K": [-0.02, 0.07, 0.31, null], "600 K": [-0.1, 0.04, 0.29, null], "900 K": [-0.21, -0.02, 0.24, null]}, "conductivity_mass_in_electron_masses": {"300 K": [0.21, 0.22, 0.31, null], "600 K": [0.23, 0.24, 0.34, null], "900 K": [0.27, 0.28, 0.39, null]}, "seebeck_mass_in_electron_masses": {"300 K": [0.2, 0.2, 0.23, null], "600 K": [0.21, 0.21, 0.26, null], "900 K": [0.23, 0.24, 0.32, null]}, "highest_power_factor_over_relaxation_time_1e10_W_per_m_K2_s": {"300 K": 2.1, "600 K": 9.2, "900 K": 18}, "doping_at_that_power_factor_per_cm3": {"300 K": 3e+20, "600 K": 5e+20, "900 K": 7e+20}, "seebeck_coefficient_at_that_power_factor_microvolt_per_K": {"300 K": -34, "600 K": -68, "900 K": -91}, "with_a_coefficient_of_at_least_100_microvolt_per_K": {"highest_power_factor_over_relaxation_time_1e10_W_per_m_K2_s": {"300 K": 1.8, "600 K": 4.8, "900 K": 12}, "doping_at_that_power_factor_per_cm3": {"300 K": 7e+18, "600 K": 2e+19, "900 K": 2e+20}, "seebeck_coefficient_at_that_power_factor_microvolt_per_K": {"300 K": -136, "600 K": -139, "900 K": -100}}, "gap_of_these_bands_eV": 1.39}, "structure": {"cell": {"a": 6.02, "c": 10.547}, "sites": [["Ag", "2a", 0, 0, 0], ["In", "2b", 0, 0, 0.5], ["Ge", "2c", 0, 0.5, 0.25], ["Se", "8g", 0.2435, 0.2524, 0.356]], "relaxed_in": "r²SCAN+rVV10", "starting_structure": "a calculated one from the Alexandria database"}, "ground_state": {"method": "r²SCAN+rVV10", "program": "dft", "energy_above_hull_meV_per_atom": 19, "magnetic_order": "none"}, "notes_on_the_results": {"notes": ["The bands have a gap of 1.39 eV, against a gap of 1.48 eV without spin–orbit coupling.", "Within 0.3 eV of their bottom, the conduction bands have minima at Γ (one valley).", "The undoped values hang on the gap, and the coefficient above all on the assumption that electrons and holes have the same relaxation time. At 900 K they hold only for a perfect crystal, since a real one's defects can outnumber so few carriers. At 900 K the coefficient can be tens of μV/K off, since the sums count no state over 18 kT from the Fermi level. At 300 and 600 K the gap is too wide for the sums to give them.", "A null Seebeck coefficient at one doping is where the Fermi level would lie over 0.5 eV beyond the gap, which wasn't calculated.", "The highest power factor is sought among the dopings of 10¹⁷ to 10²¹ per cm³ that give the coefficient the carriers' own sign, and leave the Fermi level within 0.5 eV of the gap. At 300, 600 and 900 K it is still rising at one of those limits. At 300, 600 and 900 K its coefficient is under 100 μV/K in size, so the carriers' own conduction of heat would leave a poor thermoelectric.", "The remaining notes are on the crystal's structure and ground state.", "The crystal lies 19 meV per atom above another structure of this formula, one from the Materials Project in space group I-4 too but with its atoms arranged differently."]}, "run_times": {"this_property": ["r²SCAN single point, 2 runs (7 atoms): 11 s (200 k-points) and 12 s (4×4×4 k-mesh) on 4 vCPUs (AMD EPYC).", "r²SCAN single point with band energies, 2 runs (7 atoms, 4×4×4 k-mesh): 7 s (bands at 3 k-points) and 13 s (bands at 44 k-points) on 4 vCPUs (AMD EPYC).", "r²SCAN+SOC single point with band energies, 3 runs (7 atoms, 4×4×4 k-mesh): from 17 s (bands at 34 k-points) to 63 s (bands at 142 k-points) on 16 vCPUs (Intel Xeon), summing to 1.7 min.", "r²SCAN+SOC single point with band energies (7 atoms, 4×4×4 k-mesh, bands at 3 k-points): 20 s on 4 vCPUs (Intel Xeon).", "BoltzTraP2, band interpolation and Boltzmann transport (7 atoms, 12 bands, 177 irreducible k-points): 15 s on 4 vCPUs (AMD EPYC).", "BoltzTraP2, band interpolation and search for valleys (7 atoms, 12 bands, 177 irreducible k-points): 13 s on 4 vCPUs (AMD EPYC).", "Together these used 34 vCPU-minutes."]}}